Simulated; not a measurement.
{"formula": "Mn2(CO3)3", "space_group": "P-1", "property": "magnetic ground state among collinear orders", "method": {"name": "r²SCAN+U (U = 1.7 eV on Mn)", "program": "dft", "known_error": "On oxides and halides with a U in our tests, it told rightly whether a magnet has a net moment or is an antiferromagnet in 158 of 184, missed measured ordered moments by 0.3 μB on average, and gave an order to 10 of 11 that really have none. Its competing phases and elements may have used one too. Put on one zero, their energies agreed within 0.13 meV per atom in nine of ten, but about one magnetic run in fifty ended in another state."}, "notes": ["The moments are spins alone, and a site's is that within a sphere whose radius is about 0.4 of its atom's shortest bond.", "A label such as Mn1 counts that element's sites, in the structure's order.", "In our tests on oxides, the gap in r²SCAN with a U missed measured ones by 0.5 eV on average, and was about as often too wide as too narrow."], "caution": "Some of these results are doubtful; see the notes after them.", "values": {"magnetic_order": "antiferromagnetic", "kind_of_order_is_decided_in_this_method": true, "net_moment_μB_per_formula_unit": 0.0, "site_moments_μB": {"Mn1": [3.36, -3.36], "Mn2": [3.38, -3.38], "O7": [0.03, -0.03]}, "list_of_orders": [{"order": "the ground state's order (spins opposed in none of the Mn1–Mn2 pairs at 3.06 Å, all at 4.20 Å, none of the Mn1–Mn1 pairs at 4.52 Å, none at 4.60 Å, none of the Mn2–Mn2 pairs at 4.60 Å, all at 4.63 Å and all of the Mn1–Mn1 pairs at 4.64 Å)", "energy_meV_per_magnetic_atom": -2.5}, {"order": "spins opposed in none of the Mn1–Mn2 pairs at 3.06 Å, all at 4.20 Å, all of the Mn1–Mn1 pairs at 4.52 Å, none at 4.60 Å, none of the Mn2–Mn2 pairs at 4.60 Å, all at 4.63 Å and all of the Mn1–Mn1 pairs at 4.64 Å", "energy_meV_per_magnetic_atom": -2.0}, {"order": "spins opposed in none of the Mn1–Mn2 pairs at 3.06 Å, all at 4.20 Å, none of the Mn1–Mn1 pairs at 4.52 Å, none at 4.60 Å, all of the Mn2–Mn2 pairs at 4.60 Å, all at 4.63 Å and none of the Mn1–Mn1 pairs at 4.64 Å", "energy_meV_per_magnetic_atom": -0.7}, {"order": "parallel spins", "energy_meV_per_magnetic_atom": 0}, {"order": "spins opposed in all of the Mn1–Mn2 pairs at 3.06 Å, all at 4.20 Å, all of the Mn1–Mn1 pairs at 4.52 Å, all at 4.60 Å, all of the Mn2–Mn2 pairs at 4.60 Å, all at 4.63 Å and all of the Mn1–Mn1 pairs at 4.64 Å", "energy_meV_per_magnetic_atom": 15.8}]}, "structure": {"cell": {"a": 7.262, "b": 7.89, "c": 7.868, "alpha": 60.18, "beta": 84.7, "gamma": 89.64}, "sites": [["Mn", "2i", 0.0392, 0.174, 0.1612], ["Mn", "2i", 0.4603, 0.1697, 0.1677], ["C", "2i", 0.2403, 0.0774, 0.8731], ["C", "2i", 0.2539, 0.5388, 0.0861], ["C", "2i", 0.2559, 0.868, 0.5437], ["O", "2i", 0.0891, 0.8132, 0.6279], ["O", "2i", 0.0932, 0.0511, 0.812], ["O", "2i", 0.1048, 0.6225, 0.0562], ["O", "2i", 0.2333, 0.1621, 0.9791], ["O", "2i", 0.2515, 0.3482, 0.1579], ["O", "2i", 0.2648, 0.9859, 0.3538], ["O", "2i", 0.3979, 0.8079, 0.6302], ["O", "2i", 0.4009, 0.0396, 0.8267], ["O", "2i", 0.4129, 0.6215, 0.0623]], "relaxed_in": "r²SCAN+U (U = 1.7 eV on Mn)", "starting_structure": "a calculated one from the Alexandria database"}, "ground_state": {"method": "r²SCAN+U", "program": "dft", "energy_above_hull_meV_per_atom": 62}, "notes_on_the_results": {"notes": ["By their coarse meshes of k-points, the list's energies can be several meV off.", "Spins are parallel out to 3.06 Å, and opposed in all of the Mn1–Mn2 pairs at 4.20 Å and in none of the Mn1–Mn1 pairs at 4.52 Å.", "This is the lowest state found from 35 collinear starts. The list's distances and energies, per Mn, are from rougher runs with fewer k-points, on the structure relaxed from parallel spins. With the full k-points, and relaxed only where that promised a gain, this state lies 2.4 meV per Mn below parallel spins. Relaxing this order promised next to no gain, so its structure is the one to which the parallel start relaxed. The list leaves out further states, from −0.2 up.", "The electrons with a U may settle in several states, and this is the lowest that a search found in this cell."]}}